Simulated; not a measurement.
{"formula": "ZnGa2Te2S2", "space_group": "P1", "property": "Seebeck coefficient against doping and temperature", "of": {"carriers": "holes"}, "method": {"name": "Boltzmann equation at a constant relaxation time, on HSE06's bands with spin–orbit coupling, as our own script fitted them to its levels and r²SCAN's", "program": "The DFT code and BoltzTraP2 26.3.1", "known_error": "In our only tests with gaps over 1 eV in r²SCAN, on three oxides and TiCoSb, whose gaps reach 2.2 eV, it fell short of all 14 measured coefficients, typically by a third."}, "notes": ["BoltzTraP2 interpolated the bands from 666 k-points that symmetry leaves distinct, and misses further points near the edges by about 2 meV.", "Each mass is that of one parabolic band with as many holes and the same conductivity or Seebeck coefficient.", "While one sign of carrier conducts, the coefficient depends on how the relaxation time changes with energy, and not on its length. The second set of values has scattering in proportion to the density of states, which in doped crystals missed measurements by more, nearly always falling short, and sometimes had the wrong sign.", "The highest power factor is sought among the dopings of 10¹⁷ to 10²¹ per cm³ that give the coefficient the carriers' own sign, and leave the Fermi level within 0.5 eV of the gap.", "Doping only moves the Fermi level in the static crystal's bands, which is crude at 10²¹ per cm³. Phonon drag and polarons are left out, and whether the crystal can be so doped or so heated isn't calculated.", "The remaining notes are on the crystal's structure and ground state.", "The gap in r²SCAN+rVV10 is typically 20 to 30% too narrow, by our tests."], "caution": "Some of these results are doubtful; see the notes after them.", "values": {"net_doping_per_cm3": [1e+18, 1e+19, 1e+20, 1e+21], "seebeck_coefficient_microvolt_per_K": {"300 K": [509, 314, 143, 46], "600 K": [617, 419, 231, 92], "900 K": [683, 485, 292, 128]}, "seebeck_coefficient_with_scattering_by_density_of_states_microvolt_per_K": {"300 K": [435, 242, 84, -6], "600 K": [539, 342, 156, 17], "900 K": [601, 403, 211, 49]}, "seebeck_coefficient_by_axis_microvolt_per_K": {"best conducting": {"300 K": [508, 313, 140, 36], "600 K": [609, 412, 222, 79], "900 K": [671, 474, 280, 116]}, "second": {"300 K": [506, 312, 147, 64], "600 K": [633, 436, 251, 114], "900 K": [706, 508, 315, 146]}, "third": {"300 K": [541, 347, 184, 91], "600 K": [695, 497, 309, 148], "900 K": [761, 563, 367, 176]}}, "conductivity_over_relaxation_time_1e18_per_ohm_m_s": {"300 K": [0.05, 0.49, 4.4, 28], "600 K": [0.039, 0.38, 3.6, 25], "900 K": [0.03, 0.3, 2.9, 22]}, "conductivity_over_relaxation_time_by_axis_1e18_per_ohm_m_s": {"best conducting": {"300 K": [0.12, 1.2, 11, 61], "600 K": [0.092, 0.92, 8.6, 54], "900 K": [0.069, 0.69, 6.6, 46]}, "second": {"300 K": [0.022, 0.22, 1.9, 16], "600 K": [0.018, 0.18, 1.7, 15], "900 K": [0.016, 0.16, 1.5, 13]}, "third": {"300 K": [0.0042, 0.042, 0.44, 6.6], "600 K": [0.0051, 0.051, 0.53, 6.8], "900 K": [0.0059, 0.059, 0.6, 6.5]}}, "fermi_level_below_the_valence_band_top_eV": {"300 K": [-0.09, -0.02, 0.05, 0.23], "600 K": [-0.24, -0.12, 0.01, 0.2], "900 K": [-0.43, -0.25, -0.06, 0.17]}, "conductivity_mass_in_electron_masses": {"300 K": [0.57, 0.58, 0.64, 1.0], "600 K": [0.73, 0.74, 0.78, 1.1], "900 K": [0.93, 0.94, 0.97, 1.3]}, "seebeck_mass_in_electron_masses": {"300 K": [1.1, 1.1, 1.2, 1.5], "600 K": [1.3, 1.3, 1.3, 1.6], "900 K": [1.4, 1.5, 1.5, 1.6]}, "highest_power_factor_over_relaxation_time_1e10_W_per_m_K2_s": {"300 K": 8.9, "600 K": 23, "900 K": 37}, "doping_at_that_power_factor_per_cm3": {"300 K": 1e+20, "600 K": 4e+20, "900 K": 6e+20}, "seebeck_coefficient_at_that_power_factor_microvolt_per_K": {"300 K": 133, "600 K": 142, "900 K": 156}, "gap_of_these_bands_eV": 2.28}, "structure": {"cell": {"a": 5.531, "b": 5.727, "c": 6.741, "alpha": 113.03, "beta": 113.61, "gamma": 90.2}, "sites": [["Zn", "1a", 0, 0, 0], ["Ga", "1a", 0.2795, 0.7742, 0.4919], ["Ga", "1a", 0.4944, 0.5486, 0.9857], ["Te", "1a", 0.092, 0.1563, 0.7146], ["Te", "1a", 0.864, 0.3994, 0.2704], ["S", "1a", 0.3802, 0.8897, 0.2371], ["S", "1a", 0.6279, 0.6567, 0.7453]], "relaxed_in": "r²SCAN+rVV10", "starting_structure": "a calculated one from the Open Quantum Materials Database"}, "ground_state": {"method": "r²SCAN+rVV10", "program": "dft", "energy_above_hull_meV_per_atom": 38, "magnetic_order": "none"}, "notes_on_the_results": {"notes": ["The bands are r²SCAN's, corrected by a fit to HSE06's own levels at 51 k-points. Near the edges the fit misses a point that is left out of it by about 3 meV, on average.", "The bands have a gap of 2.28 eV, against a gap of 1.86 eV in r²SCAN with spin–orbit coupling.", "Within 0.3 eV of their top, the valence bands have maxima at Γ (one valley).", "The values without an axis are for grains of all orientations side by side. In so low a symmetry the axes are the conductivity's principal ones, which are found anew at each doping and temperature. It can conduct under 5% as well along the third as it does at best, so the coefficient there is of little use."]}, "run_times": {"this_property": ["r²SCAN single point, 2 runs (7 atoms): 13 s (4×4×4 k-mesh) and 35 s (240 k-points) on 4 vCPUs (AMD EPYC).", "r²SCAN single point with band energies (7 atoms, 4×4×4 k-mesh, bands at 202 k-points): 20 s on 16 vCPUs (AMD EPYC).", "r²SCAN single point with band energies, 3 runs (7 atoms, 4×4×4 k-mesh): from 14 s (bands at 15 k-points) to 18 s (bands at 44 k-points) on 4 vCPUs (AMD EPYC), summing to 48 s.", "r²SCAN+SOC single point with band energies, 8 runs (7 atoms, 4×4×4 k-mesh): from 11 s (bands at 10 k-points) to 32 s (bands at 154 k-points) on 16 vCPUs (AMD EPYC), summing to 3.1 min.", "Gaussian-process model of a hybrid's correction to the bands, 3 runs: 3 to 4 s each on 4 vCPUs (AMD EPYC), summing to 10 s.", "HSE06+SOC single point with band energies, 2 runs (7 atoms, 36 k-points, light settings): 85 s (bands at 14 k-points) and 93 s (bands at 18 k-points) on 16 vCPUs (AMD EPYC).", "BoltzTraP2, band interpolation and Boltzmann transport (7 atoms, 14 bands, 666 irreducible k-points): 12 s on 4 vCPUs (AMD EPYC).", "BoltzTraP2, band interpolation and search for valleys (7 atoms, 14 bands, 666 irreducible k-points): 10 s on 4 vCPUs (AMD EPYC).", "Together these used 1.9 vCPU-hours."]}}